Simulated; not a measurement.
{"formula": "Y2RhSi3", "space_group": "P6_3/mmc", "property": "optical response and colour of a metal", "method": {"name": "r²SCAN", "program": "dft", "known_error": "In our tests on 21 metals, its reflectance near 633 nm missed the measured one by 4 percentage points in the median, but by 19 to 28 in copper, TiN and AuAl₂, and in an earlier test by 38 in VN."}, "notes": ["The spectrum is that of independent particles, without local fields or spin–orbit coupling. The free electrons' damping isn't calculated, but taken as 0.1 eV. The transitions between bands are smeared by 0.1 eV, and their lifetimes, which would smooth peaks and dips, are left out.", "A reflectance is a flat surface's at normal incidence, and the colour is that of its mirror reflection in daylight. They and ε are means over polarisations. The film is free-standing and has that mean ε, and the sunlight is AM1.5G. The sphere is far smaller than the wavelength, and a value for a range is a mean over photon energy.", "The lowest plasmon is taken as the first energy at which ε₁ rises through zero with an ε₂ under 2, or under 5 if that zero is sharp. The strongest peak of energy loss can lie far higher. Over 8 eV ε₁ often grazes zero, so the plasmon can be many eV wide, and another zero could have counted. Its energy hasn't been tested against measurement."], "structure": {"cell": {"a": 8.139, "c": 7.965}, "sites": [["Y", "2b", 0, 0, 0.25], ["Y", "6h", 0.4927, 0.9854, 0.25], ["Rh", "4f", "1/3", "2/3", 0.5282], ["Si", "12k", 0.1672, 0.3344, 0.5001]], "relaxed_in": "r²SCAN", "starting_structure": "a calculated one from the Materials Project"}, "values": {"unscreened_plasma_energy_of_free_electrons_eV": 2.86, "polarisation_of_plasmon_and_onset": "none, as they are those of the mean ε", "lowest_plasmon_eV": 16.16, "interband_onset_eV": null, "reflectance_percent": {"450 nm": 45, "550 nm": 48, "633 nm": 51, "650 nm": 51}, "permittivity_at_633_nm": {"ε1": 2.6, "ε2": 22}, "interband_ε2": {"0.5 eV": 32, "0.75 eV": 34, "1 eV": 21, "1.25 eV": 17, "1.5 eV": 20, "2 eV": 21, "3 eV": 14, "5 eV": 9.3}, "colour_CIELAB": {"L*": 75, "a*": 2, "b*": 3, "C*": 4}, "sunlight_absorbed_by_an_opaque_piece_percent": 49, "daylight_through_a_10_nm_film_percent": 26, "width_of_hyperbolic_range_eV": 0.0, "absorption_of_a_small_sphere_in_water_um2_per_um3": {"400 to 700 nm": 15, "700 to 1350 nm": 5.7}, "mean_interband_ε2_from_800_to_2500_nm": 24}, "ground_state": {"method": "r²SCAN", "program": "dft", "energy_above_hull_meV_per_atom": 0, "magnetic_order": "none"}, "notes_on_the_results": {"notes": ["The free electrons' plasma energy is 2.86 eV (2.8 across c and 2.9 along c). The mean ε₁ first rises through zero at 0.63 eV, but with an ε₂ of 37 that is too damped to count as a plasmon. The lowest zero that is sharp, or has little loss, is the plasmon at 16.16 eV.", "Up to 8 eV, the mean ε₂ of the transitions between bands has a local peak of 24 at 1.7 eV. It is already over 1 at 0.3 eV, the lowest energy that is looked at, so no onset is given. A clear window, in which it stays under 1 just above the plasmon, is looked for only where the plasmon lies under 5 eV.", "At 633 nm, by axis, ε is 2.3 + 28i across c and 3.4 + 9.6i along c. Depending on the polarisation, it reflects 58% across c and 36% along c, a contrast of 21 points by the unrounded values.", "The absorption of a small sphere of it in water has no strong, clear peak between 0.5 and 5 eV, but rises to 50 μm² per μm³ by 5 eV. The sphere's plasmon needs ε₁ near −3.5 and a small ε₂.", "From 3.59 eV to 5.98 eV, ε₁ is negative for one polarisation and positive for another, and that is the widest of several such stretches. But to count as hyperbolic it has to be larger in size than ε₂ in both, and no such range is 0.05 eV wide. Within that stretch it comes nearest at 4.52 eV, where ε is −2.3 + 11i across c and 2.2 + 8.1i along c."]}, "run_times": {"this_property": ["r²SCAN single point with independent-particle optics (24 atoms, 162 k-points, 192 empty bands): 51 min on 4 vCPUs (AMD EPYC)."]}}